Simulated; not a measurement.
{"formula": "YCrMoO6", "space_group": "P-31c", "property": "effective masses", "method": {"name": "r²SCAN+U without spin–orbit coupling or phonons, as the bare bands' conductivity masses, averaged over each edge's carriers at 300 K", "program": "The DFT code and BoltzTraP2 26.3.1"}, "notes": ["A carrier's mass is the harmonic mean over directions.", "The distance to the next band is the least at one k-point, among the states within 0.1 eV of the edge.", "A density-of-states mass is that of one band with both spins which would hold as many carriers.", "The moments are held in their order, which a real crystal may have lost at 300 K. Another order, even of nearly the same energy, can halve or double a heavy mass.", "These masses can depend strongly on the U, and with the same U two codes differed by a quarter in one of our tests. Real carriers in such a crystal may hop as small polarons, which are left out.", "Coordinates of k are in the reciprocal axes of the conventional cell.", "The remaining notes are on the crystal's structure and ground state.", "In our tests on oxides, the gap in r²SCAN with a U missed measured ones by 0.5 eV on average, and was about as often too wide as too narrow.", "r²SCAN+U can choose the wrong magnetic order, or give one to a crystal that really has none."], "caution": "Some of these results are doubtful; see the notes after them.", "values": {"electron_mass_mₑ": 2.2, "electron_masses_by_direction_mₑ": {"in the ab plane": 2.8, "along c": 1.6}, "electron_density_of_states_mass_mₑ": 1.3, "effective_density_of_conduction_states_at_300_K_per_cm3": 3.5e+19, "conduction_bottom_at": "Γ", "distance_to_the_next_conduction_band_of_its_spin_eV": 0.17, "distance_to_the_conduction_bottom_of_the_other_spin_eV": 0.17, "hole_mass_mₑ": 5.4, "hole_masses_by_direction_mₑ": {"in the ab plane": 8.7, "along c": 3.1}, "hole_density_of_states_mass_mₑ": 8.5, "effective_density_of_valence_states_at_300_K_per_cm3": 6.2e+20, "valence_top_at": "near k = (0.66, −0.32, 0.41)", "distance_to_the_next_valence_band_of_its_spin_eV": 0.0, "distance_to_the_valence_top_of_the_other_spin_eV": 1.34}, "structure": {"cell": {"a": 5.089, "c": 9.707}, "sites": [["Y", "2b", 0, 0, 0], ["Cr", "2c", "1/3", "2/3", 0.25], ["Mo", "2d", "2/3", "1/3", 0.25], ["O", "12i", 0.009, 0.366, 0.6404]], "relaxed_in": "r²SCAN+U (U = 1 eV on Cr and 2.7 eV on Mo)", "starting_structure": "a calculated one from the Open Quantum Materials Database"}, "ground_state": {"method": "r²SCAN+U", "program": "dft", "energy_above_hull_meV_per_atom": 47, "magnetic_order": "ferromagnetic", "kind_of_order_is_decided_in_this_method": false}, "notes_on_the_results": {"notes": ["Two bands of one spin meet at the valence top, to within 5 meV.", "The gap of these bands, 1.61 eV, is well under HSE06's, 2.71, but HSE06 can overstate the gaps of such compounds, so either may be the nearer.", "The remaining notes are on the crystal's structure and ground state.", "The magnetic order is undecided, since the lowest states are too close to rank with confidence.", "The gap depends on the order: in r²SCAN+U and on the same k-points, another state, with opposed spins and no net moment, has a gap that is 0.12 eV wider."], "on_the_method": {"known_error": "We have no test on magnets or on bands as narrow as its holes', whose masses depend strongly on the functional and the U, and whose real carriers often hop as small polarons."}}, "run_times": {"this_property": ["r²SCAN+U single point with band energies, 6 runs (18 atoms, 256 k-points, spin-polarised): from 11 s (bands at 1 k-point) to 36 s (bands at 320 k-points) on 16 vCPUs (AMD EPYC), summing to 2.2 min.", "BoltzTraP2, band interpolation and Boltzmann transport (18 atoms, 16 bands, 275 irreducible k-points): 11 s on 4 vCPUs (Intel Xeon).", "Together these used 36 vCPU-minutes."]}}